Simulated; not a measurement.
{"material": "amorphous Hf₇₀Al₂₂Zr₈ oxynitride with 30% N", "nominal_atomic_percent": {"Al": 8.32, "Hf": 26.48, "N": 18.65, "O": 43.52, "Zr": 3.03}, "how_its_cells_were_made": "The learned potential PET-MAD-S 1.6 cooled 6 melts of about 98 atoms (starting temperature 4300 to 4400 K) at 94 to 97 K/ps, with its pressure corrected to DFT's, to 45% of their starting temperature, and then to 300 K in a few ps. VASP, in r²SCAN+rVV10 without spin, then relaxed each glass's atoms and volume at 0 K. Springs kept the hot anions from pairing. So fast a quench leaves more disorder than a real glass has, and the composition may really crystallise or unmix.", "cell": "Number 3 of 6. One cell's values scatter about the glass's.", "atoms_in_the_cell": {"Al": 8, "Hf": 26, "N": 18, "O": 43, "Zr": 3}, "structure": {"method": "A learned potential's quench, last relaxed in r²SCAN+rVV10 by our DFT code.", "cubic_cell_side_angstrom": 10.478, "positions_angstrom": {"Al": [[1.96, 3.87, 0.11], [6.99, 6.37, 6.48], [10.02, 8.78, 9.0], [7.23, 3.54, 6.68], [4.24, 9.06, 3.76], [8.14, 2.92, 3.51], [10.45, 3.24, 2.41], [6.43, 2.07, 8.8]], "Hf": [[8.21, 8.17, 1.59], [3.03, 1.62, 8.8], [8.96, 0.55, 7.51], [1.36, 5.9, 7.45], [2.8, 8.65, 9.13], [4.22, 3.91, 6.07], [9.6, 4.96, 4.99], [6.23, 5.88, 3.61], [10.24, 3.31, 8.43], [8.33, 6.23, 8.95], [4.91, 0.05, 0.64], [9.55, 8.04, 6.06], [5.54, 1.89, 3.89], [9.13, 0.15, 3.8], [1.75, 9.74, 6.27], [4.34, 7.06, 1.4], [2.6, 1.5, 2.93], [8.23, 0.9, 0.47], [0.41, 6.63, 0.85], [6.38, 8.73, 8.43], [4.78, 5.34, 9.09], [6.59, 9.15, 5.19], [4.91, 3.57, 1.35], [1.28, 8.39, 3.31], [2.62, 4.88, 3.24], [3.91, 7.24, 6.01]], "N": [[6.54, 3.71, 2.78], [6.33, 6.59, 8.39], [3.5, 3.01, 4.31], [8.83, 6.31, 0.53], [9.67, 0.38, 9.6], [2.68, 10.4, 7.89], [1.83, 0.84, 4.8], [2.32, 7.79, 7.32], [5.34, 7.68, 4.34], [0.93, 8.5, 10.19], [10.09, 7.64, 2.35], [4.49, 5.34, 2.48], [10.31, 9.44, 7.28], [7.63, 8.1, 6.65], [3.58, 6.71, 10.09], [0.29, 4.28, 6.71], [4.57, 1.5, 2.07], [2.8, 8.54, 4.77]], "O": [[2.27, 6.83, 2.29], [9.09, 4.44, 2.94], [6.55, 7.01, 1.94], [6.87, 9.91, 0.87], [4.26, 9.04, 1.99], [8.11, 2.47, 7.83], [0.86, 3.95, 3.99], [0.31, 6.58, 5.45], [3.67, 3.7, 9.94], [10.44, 9.25, 4.64], [6.86, 2.38, 0.05], [3.53, 5.41, 7.47], [7.98, 6.26, 4.75], [1.76, 10.0, 2.34], [7.4, 1.26, 3.34], [5.1, 10.46, 4.45], [8.23, 3.45, 5.21], [5.14, 8.79, 6.83], [1.27, 2.4, 9.69], [0.1, 1.72, 7.11], [10.04, 6.97, 8.05], [4.9, 1.3, 9.4], [6.06, 4.86, 0.2], [8.3, 8.35, 9.5], [0.98, 1.85, 1.81], [2.87, 2.76, 7.09], [3.01, 5.54, 5.11], [8.18, 0.1, 5.65], [9.77, 2.05, 3.75], [7.82, 8.97, 3.55], [0.79, 4.61, 1.35], [1.12, 4.92, 9.24], [8.82, 4.28, 9.51], [5.63, 5.48, 5.71], [2.83, 0.22, 0.02], [7.07, 0.29, 8.46], [9.41, 10.25, 1.76], [9.06, 2.62, 1.31], [8.12, 5.13, 7.05], [2.85, 3.41, 1.76], [5.87, 2.71, 5.71], [4.84, 8.98, 9.7], [5.78, 3.6, 7.96]], "Zr": [[7.98, 4.37, 0.96], [0.82, 0.19, 0.51], [1.36, 2.57, 5.62]]}}, "density": {"method": "The volume that VASP's r²SCAN+rVV10 gave after the learned potential's quench.", "known_error": "It was 4% from the measured density (root mean square) in 45 oxide glasses and dense films.", "g_per_cm3": 8.76}, "thermal_conductivity": {"method": "Calculated by the harmonic theory of Allen and Feldman, in r²SCAN+rVV10 without spin, by our plane-wave PAW DFT code. That relaxed the cell's atoms again at its volume, to 0.003 eV/Å, and found its force constants by perturbation theory, at 500 eV and Γ. They were interpolated to 4×4×4 wavevectors, with the long-ranged forces of the Born charges. A mode's diffusivity sums its couplings to the others by the heat flux, and we gave that sum's delta function a Gaussian's standard deviation of 1.2 meV, which is four spacings of the lower half of the modes. The modes have Bose–Einstein statistics, and the structure is frozen at every temperature. Anharmonicity, the long free paths of sound waves, any electrons' heat and a film's interfaces are left out.", "known_error": "It usually reads low, and it failed its check on films. For about 55 bulk oxide glasses at room temperature, it gave a median 0.8 of the measured value, and 0.65 to 1.1 for eight in ten. About a quarter of those were measured as diffusivities, which we multiplied by our own heat capacities. For 19 oxide and nitride films the median was 0.8 too, but that range was 0.5 to 1.6, and it predicted the changes between one laboratory's films no better than assuming none. In–Zn and In–Ga–Zn oxides read 0.45 to 0.75, and no oxide of Hf or Zr could be checked. Other temperatures are nearly unchecked, and the cold values can be much lower still, as Si₃N₄'s was at 100 K.", "at_300_k_w_per_m_k": 0.871, "along_x_y_and_z_at_300_k_w_per_m_k": [0.89, 0.856, 0.867], "by_temperature_w_per_m_k": {"100 K": 0.403, "150 K": 0.567, "200 K": 0.699, "250 K": 0.798, "300 K": 0.871, "400 K": 0.964, "500 K": 1.02, "600 K": 1.05}}, "dielectric_response": {"method": "Perturbation theory in r²SCAN+rVV10 by our DFT code, on a shifted 2×2×2 mesh, with the ions' part from the harmonic modes at Γ. One soft mode can dominate that part in a cell.", "known_error": "These weren't themselves checked against measurements. In 356 oxide cells both constants were a median 2% above those of a method in VASP, whose static constant erred by about 25% against measured oxides. That one was 1.6 to 1.8 times too high for five of nine films with much La or Zr, and only 0.4 to 0.6 of the four highest measured constants, those of Nb₂O₅, SrTa₂O₆, LaLuO₃ and a bismuth borate.", "electronic_dielectric_constant": 5.29, "static_dielectric_constant": 26.4, "mean_born_charges_e": {"Al": 3.02, "Hf": 4.99, "N": -3.25, "O": -2.59, "Zr": 5.22}}, "run_times": ["r²SCAN+rVV10 relaxation, perturbation theory with a field and Allen–Feldman sums in our DFT code (98 atoms): 653 s on 16 vCPUs (AMD EPYC)."]}